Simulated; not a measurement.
{"formula": "CoPt8Cu2", "space_group": "C2/m", "property": "plasma frequency and Fermi velocity", "method": {"name": "r²SCAN", "program": "The DFT code and BoltzTraP2 26.3.1", "known_error": "In our tests on 28 metals, its plasma frequencies missed the measured ones by 13% in the median and were mostly too high, most of all in the magnets Fe and FeSn, at 1.7 and 2.6 times the measured."}, "notes": ["BoltzTraP2 interpolated the bands from 15940 irreducible k-points. The sums over the Fermi surface are at 300 K, without spin–orbit coupling. The plasma frequency is Drude's, unscreened. All electrons are taken to have one mean free path λ, which isn't calculated. Correlations that make electrons heavier are left out.", "These are the figures of the magnetic order that is given, and can change much with that order.", "The remaining notes are on the crystal's structure and ground state.", "r²SCAN puts the magnetic metals Cr, Fe and Co too low in energy beside many of their compounds, so one that has been made can seem unstable, most of all where that element is among its competing phases.", "r²SCAN can give a metal moments that are too large, or that the real one lacks, and can choose the wrong order."], "values": {"plasma_frequency_eV": 3.45, "rms_fermi_velocity_1e5_m_per_s": 2.83, "resistivity_times_mean_free_path_1e-16_ohm_m2": 13.8, "lowest_plasma_frequency_eV": 3.19, "highest_plasma_frequency_eV": 3.64, "resistivity_times_mean_free_path_along_best_axis_1e-16_ohm_m2": 11.7, "resistivity_times_mean_free_path_along_worst_axis_1e-16_ohm_m2": 16.8, "spin_polarisation_of_current_percent": 6}, "structure": {"cell": {"a": 13.875, "b": 3.875, "c": 6.111, "beta": 105.51}, "sites": [["Co", "2a", 0, 0, 0], ["Pt", "4i", 0.0946, 0, 0.4474], ["Pt", "4i", 0.1811, 0, 0.9145], ["Pt", "4i", 0.3629, 0, 0.8137], ["Pt", "4i", 0.4524, 0, 0.2734], ["Cu", "4i", 0.2733, 0, 0.3669]], "relaxed_in": "r²SCAN", "starting_structure": "a calculated one from the Alexandria database"}, "ground_state": {"method": "r²SCAN", "program": "dft", "energy_above_hull_meV_per_atom": 32, "magnetic_order": "ferromagnetic"}, "notes_on_the_results": {"notes": ["The plasma frequency is 3.64 eV at 11° from the normal to the ab plane, 3.50 along b and 3.19 at 11° from a, with a root mean square of 3.45.", "The resistivity times λ is 11.7 × 10⁻¹⁶ Ω m² along b, 13.9 at 11° from the normal to the ab plane and 16.8 at 11° from a, with a harmonic mean of 13.8.", "The mean plasma frequency is 2.51 eV for the majority spin and 2.36 eV for the minority spin, which add in squares. In these sums the two spins have 0.34 and 0.48 states per eV and atom, with root-mean-square velocities of 3.20 and 2.54 × 10⁵ m/s. With one relaxation time, the current's spin polarisation is 6%, in favour of the majority spin."]}, "run_times": {"this_property": ["r²SCAN single point with band energies, 74 runs (11 atoms, 640 k-points, spin-polarised): from 33 s (bands at 404 k-points) to 2.8 min (bands at 419 k-points) on 16 vCPUs, summing to 86 min.", "BoltzTraP2, band interpolation and Boltzmann transport, 4 runs (11 atoms): from 7 s (17 bands, 128 irreducible k-points) to 43 s (17 bands, 2,799 irreducible k-points) on 4 vCPUs (Intel Xeon), summing to 72 s.", "BoltzTraP2, band interpolation and Boltzmann transport, 2 runs (11 atoms, 18 bands): 3.2 min (7,676 irreducible k-points) and 13 min (15,940 irreducible k-points) on 32 vCPUs.", "Together these used 31 vCPU-hours."]}}